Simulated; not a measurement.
{"formula": "C10H9Mo2N3O8", "space_group": "P-1", "property": "effective masses", "method": {"name": "r²SCAN+rVV10 without spin–orbit coupling or phonons, as the bare bands' conductivity masses, averaged over each edge's carriers at 300 K", "program": "The DFT code and BoltzTraP2 26.3.1"}, "notes": ["A carrier's mass is the harmonic mean over directions.", "The distance to the next band is the least at one k-point, among the states within 0.1 eV of the edge.", "A density-of-states mass gives the effective density of states at 300 K, and can lie under the conductivity mass where a band isn't parabolic.", "Values are capped at 50 mₑ. A heavier mass is only rough, and the interpolation's noise can make it far too light.", "Coordinates of k are in the reciprocal axes of the conventional cell.", "The remaining notes are on the crystal's structure and ground state.", "The gap in r²SCAN+rVV10 is typically 20 to 30% too narrow, by our tests."], "caution": "Some of these results are doubtful; see the notes after them.", "structure": {"cell": {"a": 7.308, "b": 8.404, "c": 11.225, "alpha": 99.03, "beta": 93.69, "gamma": 98.53}, "sites": [["Mo", "2i", 0.0909, 0.3803, 0.3876], ["Mo", "2i", 0.4002, 0.5665, 0.6283], ["C", "2i", 0.124, 0.2748, 0.8324], ["C", "2i", 0.1396, 0.3065, 0.9567], ["C", "2i", 0.1595, 0.1239, 0.7751], ["C", "2i", 0.2114, 1.0108, 0.8427], ["C", "2i", 0.2247, 0.0475, 0.9687], ["C", "2i", 0.2714, 0.9408, 0.051], ["C", "2i", 0.3004, 0.7524, 0.412], ["C", "2i", 0.3195, 0.783, 0.0279], ["C", "2i", 0.3516, 0.7442, 0.1412], ["C", "2i", 0.3571, 0.9013, 0.3538], ["O", "2i", 0.0305, 0.199, 0.4352], ["O", "2i", 0.0717, 0.3313, 0.2331], ["O", "2i", 0.1321, 0.5246, 0.5824], ["O", "2i", 0.1817, 0.6388, 0.3551], ["O", "2i", 0.3561, 0.4121, 0.4326], ["O", "2i", 0.3785, 0.7586, 0.5165], ["O", "2i", 0.4091, 0.3873, 0.68], ["O", "2i", 0.424, 0.7079, 0.7564], ["N", "2i", 0.1883, 0.1944, 0.0202], ["N", "2i", 0.2724, 0.9935, 0.1701], ["N", "2i", 0.3212, 0.873, 0.2229], ["H", "2i", 0.081, 0.3631, 0.7808], ["H", "2i", 0.114, 0.4181, 1.0108], ["H", "2i", 0.1451, 0.095, 0.677], ["H", "2i", 0.1875, 0.2188, 0.1128], ["H", "2i", 0.2415, 0.8942, 0.7999], ["H", "2i", 0.2799, 0.9976, 0.3895], ["H", "2i", 0.333, 0.7115, 0.9412], ["H", "2i", 0.396, 0.6392, 0.171], ["H", "2i", 0.5044, 0.9468, 0.3792]], "relaxed_in": "r²SCAN+rVV10", "starting_structure": "a measured one from the Crystallography Open Database"}, "values": {"electron_mass_mₑ": 5.5, "electron_masses_by_direction_mₑ": {"at 2° from a": 1.9, "at 11° from b": 47, "at 2° from the normal to the ab plane": "over 50"}, "electron_density_of_states_mass_mₑ": 6.7, "effective_density_of_conduction_states_at_300_K_per_cm3": 4.3e+20, "conduction_bottom_at": "Γ", "distance_to_the_next_conduction_band_eV": 0.04, "hole_mass_mₑ": 10, "hole_masses_by_direction_mₑ": {"at 4° from a": 4.2, "at 3° from c": 23, "at 3° from the normal to the ac plane": "over 50"}, "hole_density_of_states_mass_mₑ": 8.4, "effective_density_of_valence_states_at_300_K_per_cm3": 6.1e+20, "valence_top_at": "zone-boundary point k = (0.5, −0.5, 0)", "distance_to_the_next_valence_band_eV": 0.02}, "ground_state": {"method": "r²SCAN+rVV10", "program": "dft", "energy_above_hull_meV_per_atom": 199, "magnetic_order": "none"}, "notes_on_the_results": {"notes": ["Electrons, whose edge lies at Γ: 1.94 mₑ at 2° from a, 46.9 at 11° from b and 350 at 2° from the normal to the ab plane, with a harmonic mean of 5.55. Their density-of-states mass, with all bands and valleys, is 6.66 mₑ. At the edge's own wavevector, the next band lies 0.09 eV higher. Among the states within 0.1 eV of the edge, that vertical distance falls to about 0.04 eV.", "Holes, whose edge lies at the zone-boundary point k = (0.5, −0.5, 0): 4.18 mₑ at 4° from a, 22.7 at 3° from c and 100 at 3° from the normal to the ac plane, with a harmonic mean of 10.2. Their density-of-states mass, with all bands and valleys, is 8.36 mₑ. At the edge's own wavevector, the next band lies 0.14 eV lower. Among the states within 0.1 eV of the edge, that vertical distance falls to about 0.02 eV.", "The remaining notes are on the crystal's structure and ground state.", "The crystal's relaxation moved far from the starting structure."], "on_the_method": {"known_error": "We have no test on bands as narrow as its electrons' and holes', whose masses depend strongly on the functional, and whose real carriers often hop as small polarons."}}, "run_times": {"this_property": ["r²SCAN+rVV10 single point with band energies, 5 runs (64 atoms, 18 k-points): from 28 s (bands at 46 k-points) to 86 s (bands at 320 k-points) on 16 vCPUs (AMD EPYC), summing to 5.1 min.", "BoltzTraP2, band interpolation and Boltzmann transport (64 atoms, 10 bands, 445 irreducible k-points): 6 s on 4 vCPUs (AMD EPYC).", "Together these used 82 vCPU-minutes."]}}